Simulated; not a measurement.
{"title": "The residual resistivity of Ru (hcp) with Zr on sites of Ru, 3.1 for each 100 of all its sites", "composition, at.%": {"Ru": 96.9, "Zr": 3.1}, "the perfect crystal": "Ru (hcp), P6_3/mmc (194)", "series": ["The residual resistivity of Ru (hcp) with Zr on sites of Ru", "The residual resistivity of Ru (hcp) with defects, about 3 for each 100 of all the crystal's sites", "The residual resistivity of metals with Zr on sites of the host, about 3 for each 100 of all the crystal's sites"], "method": "The Kubo–Greenwood formula, summed by our own script on the levels and velocities of plane-wave PAW DFT in VASP 6.6.1, in r²SCAN, PBEsol and LDA, all on structures that PBEsol relaxed at 400 eV on 2×2×2 k-points. Each method has one self-consistent run on each cell, on 8 other inequivalent k-points, at 400 eV, with a Gaussian smearing of 0.1 eV and the PBE PAW datasets Zr_sv and Ru. The runs have no spin, and no moments were tried. A periodic cell conducts perfectly by itself, so each one's conductivity, as a mean over directions, was summed with an added scattering rate η of 0.1 to 0.5 eV (a Lorentzian's half width), and fitted to 1/(ρ + aη) + cη. The result is the cells' mean ρ, and the extrapolation is our own. The atoms are at rest, so it leaves out phonons, as well as grain boundaries, surfaces, spin–orbit coupling and localisation beyond the cell.", "structures found by": "Three supercells of different shapes each had 192 Ru sites. In each, 6 random Ru atoms were replaced by Zr. Each cell was shaken and relaxed on the learned potential PET-MAD, and PBEsol then relaxed its atoms and its cell. The disorder is frozen in, and wasn't annealed. We didn't calculate whether the crystal would hold so much, or would hold it in this form, so a real film may instead have other defects, clusters or a second phase.", "our tests": "We compared about 680 of our results with about 3 defects for each 100 sites, in PBEsol, with the dilute limit by another method and program, which they needn't match exactly. In hosts with ample carriers, about 530 defects with no spin gave a median of 0.99 times that limit, with four fifths between 0.78 and 1.22 times, and all between 0.3 and 2.5. Another 70 weak scatterers, whose limit is under 5 µΩ·cm, gave 0.8 to 2.3 times, and 34 that were run with spin 0.2 to 1.9. In semimetals and other hosts with few carriers, 46 gave 0.1 to 3.3 times. That leaves out the cases that we call unresolved and ten whose guests lay in another place, and no larger amount was compared. The functionals share these errors, so their spread is no bound on them.", "lab check": "This method narrowly passed its lab check on crystals. r²SCAN (or PBEsol, for three with moments) was off by a factor of 1.32 on average, where our limit for passing is 1.35, against the measured residual resistivities of 21 crystals with 2 to 26% of vacancies or solutes. It gave 0.6 to 1.3 times the measured value, but 3.5 times for one nitride whose perfect crystal is unstable. It put in the right order all ten pairs that differ only in amount, and whose measured values differ by over 20%. None had interstitials or exchanged atoms, and none was of NiAl, TiN, Ru, Mo, Rh or Ir.", "results": {"r²SCAN": {"the residual resistivity, in µΩ·cm": 13.1, "the same from each cell alone, µΩ·cm": [14.4, 12.5, 12.4], "the same from η of 0.2 to 0.6 eV, µΩ·cm": 14.2, "the same for the perfect crystal, which should give zero, µΩ·cm": 0.3, "states at the Fermi level, per eV and atom": 0.76, "the perfect crystal's states there": 0.83}, "PBEsol": {"the residual resistivity, in µΩ·cm": 13.1, "the same from each cell alone, µΩ·cm": [14.4, 12.6, 12.3], "the same from η of 0.2 to 0.6 eV, µΩ·cm": 14.2, "the same for the perfect crystal, which should give zero, µΩ·cm": 0.3, "states at the Fermi level, per eV and atom": 0.8, "the perfect crystal's states there": 0.85}, "LDA": {"the residual resistivity, in µΩ·cm": 12.9, "the same from each cell alone, µΩ·cm": [14.1, 12.4, 12.3], "the same from η of 0.2 to 0.6 eV, µΩ·cm": 14.0, "the same for the perfect crystal, which should give zero, µΩ·cm": 0.3, "states at the Fermi level, per eV and atom": 0.8, "the perfect crystal's states there": 0.86}}, "the methods' range, as % of their mean": 2, "the resistivity over the number of defects for each 100 of all the sites, µΩ·cm": {"r²SCAN": 4.2, "PBEsol": 4.2, "LDA": 4.1}, "each element's rough share of the states at the Fermi level within the atoms' spheres, in r²SCAN, %": {"Ru": 99, "Zr": 1}, "the relaxed cells, in PBEsol": {"density, g/cm³": 12.5, "the perfect crystal's density, g/cm³": 12.7, "swelling over the perfect crystal with as many sites, % by volume (unsure by 0.5 points or more)": 1.5, "the largest principal strain of any cell against the perfect crystal, at equal volumes, % (unsure by up to 2 points)": 0.2, "rms move of the atoms from their sites, Å": 0.05, "shortest and typical distance from an atom of the first element to the nearest of the second, Å": {"Zr–Zr": [2.79, 3.7], "Zr–Ru": [2.6, 2.68], "Ru–Ru": [2.54, 2.6]}}, "the first cell": {"vectors, Å": [[5.394, -9.345, -8.532], [10.788, 0.002, 8.531], [-5.397, -9.347, 8.533]], "atoms, Å": [["Zr", 0.0, -7.8, 1.07], ["Zr", 6.75, -8.53, -0.97], ["Zr", 6.74, -10.17, -3.28], ["Zr", 5.43, -1.57, 3.22], ["Zr", 8.06, -3.09, 5.3], ["Zr", 1.34, -3.9, -1.07], ["Ru", 1.35, -14.79, 1.06], ["Ru", 2.69, -15.55, 3.17], ["Ru", 0.01, -12.46, 1.06], ["Ru", 1.35, -13.24, 3.19], ["Ru", 0.0, -12.45, 5.31], ["Ru", 1.36, -13.24, 7.44], ["Ru", -1.34, -10.13, 5.33], ["Ru", 0.0, -10.9, 7.47], ["Ru", -2.71, -7.77, 5.34], ["Ru", -1.34, -8.56, 7.45], ["Ru", 2.71, -17.12, 1.04], ["Ru", 4.02, -17.87, 3.19], ["Ru", 4.05, -14.78, 5.32], ["Ru", 5.39, -15.57, 7.46], ["Ru", 2.7, -12.47, 1.07], ["Ru", 4.04, -13.24, 3.2], ["Ru", 2.7, -12.46, 5.34], ["Ru", 4.05, -13.23, 7.46], ["Ru", 1.37, -10.18, 1.07], ["Ru", 2.7, -10.91, 3.21], ["Ru", 1.34, -10.14, 5.34], ["Ru", 2.71, -10.9, 7.45], ["Ru", 1.37, -10.1, 9.52], ["Ru", 2.77, -10.86, 11.64], ["Ru", 1.37, -8.59, 3.26], ["Ru", 0.0, -7.79, 5.32], ["Ru", 1.35, -8.55, 7.45], ["Ru", 0.0, -7.79, 9.59], ["Ru", 1.37, -8.51, 11.72], ["Ru", -1.37, -5.46, 5.35], ["Ru", -0.01, -6.24, 7.47], ["Ru", 4.04, -14.8, 1.07], ["Ru", 5.39, -15.57, 3.2], ["Ru", 2.69, -12.46, -3.2], ["Ru", 4.04, -13.25, -1.05], ["Ru", 6.75, -14.79, 5.33], ["Ru", 8.1, -15.56, 7.46], ["Ru", 5.39, -12.48, 1.1], ["Ru", 6.74, -13.24, 3.2], ["Ru", 5.39, -12.46, 5.33], ["Ru", 6.74, -13.24, 7.47], ["Ru", 5.4, -12.45, 9.57], ["Ru", 6.75, -13.24, 11.72], ["Ru", 3.99, -10.11, -3.19], ["Ru", 5.34, -10.96, -1.0], ["Ru", 4.05, -10.13, 1.08], ["Ru", 5.38, -10.91, 3.22], ["Ru", 4.05, -10.13, 5.33], ["Ru", 5.4, -10.9, 7.47], ["Ru", 4.06, -10.11, 9.56], ["Ru", 5.39, -10.89, 11.71], ["Ru", 2.71, -7.78, -3.23], ["Ru", 4.0, -8.59, -1.08], ["Ru", 2.74, -7.8, 1.09], ["Ru", 4.04, -8.59, 3.23], ["Ru", 2.7, -7.8, 5.36], ["Ru", 4.04, -8.57, 7.47], ["Ru", 2.7, -7.78, 9.59], ["Ru", 4.04, -8.55, 11.72], ["Ru", 8.1, -17.11, 5.34], ["Ru", 9.43, -17.9, 7.47], ["Ru", 1.39, -5.44, 1.14], ["Ru", 2.7, -6.25, 3.22], ["Ru", 1.35, -5.45, 5.37], ["Ru", 2.7, -6.24, 7.48], ["Ru", 6.74, -14.8, 1.07], ["Ru", 8.1, -15.57, 3.2], ["Ru", -0.03, -3.11, 1.12], ["Ru", 1.35, -3.88, 3.2], ["Ru", 5.36, -12.52, -3.19], ["Ru", 6.74, -13.23, -1.06], ["Ru", 9.43, -14.79, 9.59], ["Ru", -0.01, -15.55, 3.16], ["Ru", 8.09, -12.47, 5.34], ["Ru", 9.44, -13.24, 7.46], ["Ru", 8.09, -12.46, 9.59], ["Ru", -1.34, -13.24, 3.17], ["Ru", 6.74, -10.18, 1.13], ["Ru", 8.1, -10.91, 3.22], ["Ru", 6.74, -10.14, 5.33], ["Ru", 8.09, -10.91, 7.45], ["Ru", 6.75, -10.12, 9.6], ["Ru", 8.08, -10.9, 11.71], ["Ru", 6.74, -10.13, 13.87], ["Ru", -2.69, -10.86, 7.44], ["Ru", 5.35, -7.73, -3.26], ["Ru", 5.36, -7.78, 1.14], ["Ru", 6.74, -8.58, 3.19], ["Ru", 5.38, -7.79, 5.34], ["Ru", 6.73, -8.57, 7.45], ["Ru", 5.39, -7.79, 9.6], ["Ru", 6.74, -8.56, 11.74], ["Ru", 5.39, -7.77, 13.86], ["Ru", -4.05, -8.56, 7.47], ["Ru", 4.03, -5.44, -3.22], ["Ru", 5.36, -6.18, -1.08], ["Ru", 4.03, -5.45, 1.06], ["Ru", 5.4, -6.23, 3.21], ["Ru", 4.04, -5.46, 5.34], ["Ru", 5.38, -6.24, 7.49], ["Ru", 4.04, -5.46, 9.62], ["Ru", 5.4, -6.22, 11.74], ["Ru", 9.44, -14.78, 5.34], ["Ru", 10.79, -15.56, 7.46], ["Ru", -2.67, -12.44, 5.27], ["Ru", 4.09, -3.9, -1.1], ["Ru", 2.73, -3.1, 1.1], ["Ru", 4.02, -3.95, 3.21], ["Ru", 2.73, -3.18, 5.34], ["Ru", 4.03, -3.92, 7.52], ["Ru", 8.09, -12.48, 1.11], ["Ru", 9.44, -13.25, 3.21], ["Ru", 1.34, -0.78, 1.06], ["Ru", 2.68, -1.57, 3.14], ["Ru", 8.14, -10.96, -0.99], ["Ru", -0.01, -17.12, 1.04], ["Ru", 6.75, -8.52, -5.4], ["Ru", 10.78, -12.46, 5.34], ["Ru", 1.34, -13.25, -1.07], ["Ru", 9.44, -10.11, 1.08], ["Ru", 10.78, -10.9, 3.2], ["Ru", 9.44, -10.15, 5.32], ["Ru", 10.78, -10.9, 7.47], ["Ru", 9.42, -10.18, 9.59], ["Ru", 0.0, -10.89, 3.2], ["Ru", 8.14, -7.72, -3.25], ["Ru", 9.5, -8.56, -1.05], ["Ru", 8.13, -7.77, 1.14], ["Ru", 9.45, -8.58, 3.22], ["Ru", 8.08, -7.79, 5.32], ["Ru", 9.41, -8.59, 7.41], ["Ru", 8.03, -7.78, 9.6], ["Ru", -1.38, -8.58, 3.25], ["Ru", 1.35, -14.81, 5.32], ["Ru", 8.13, -6.17, -1.07], ["Ru", 6.76, -5.48, 1.03], ["Ru", 8.09, -6.22, 3.23], ["Ru", 6.72, -5.51, 5.34], ["Ru", 8.09, -6.23, 7.47], ["Ru", 6.74, -5.47, 9.63], ["Ru", 8.09, -6.24, 11.72], ["Ru", 12.13, -14.8, 5.34], ["Ru", 2.69, -15.57, -1.07], ["Ru", 5.4, -3.14, 0.99], ["Ru", 6.75, -3.98, 3.12], ["Ru", 5.32, -3.15, 5.42], ["Ru", 6.72, -3.92, 7.55], ["Ru", 10.77, -12.46, 1.1], ["Ru", 12.13, -13.24, 3.21], ["Ru", -1.36, -10.1, 9.53], ["Ru", 9.47, -10.08, -3.13], ["Ru", 10.8, -10.9, -1.06], ["Ru", 12.12, -10.15, 5.32], ["Ru", 2.69, -10.92, -1.06], ["Ru", 10.79, -7.79, 1.08], ["Ru", 12.14, -8.57, 3.2], ["Ru", 10.79, -7.79, 5.34], ["Ru", 1.38, -8.59, -1.13], ["Ru", 9.44, -5.45, 1.05], ["Ru", 10.79, -6.24, 3.17], ["Ru", 9.46, -5.49, 5.32], ["Ru", 10.74, -6.25, 7.41], ["Ru", 9.4, -5.41, 9.61], ["Ru", -0.01, -6.21, 3.28], ["Ru", 2.69, -12.46, 9.6], ["Ru", 9.46, -3.91, 3.12], ["Ru", 9.39, -3.92, 7.51], ["Ru", 8.08, -3.1, 9.6], ["Ru", -1.37, -3.91, 3.22], ["Ru", 6.74, -0.69, 5.41], ["Ru", 8.1, -1.52, 7.53], ["Ru", 12.13, -10.12, 1.09], ["Ru", 13.48, -10.9, 3.2], ["Ru", 5.39, -17.13, 5.31], ["Ru", 12.14, -8.53, -1.03], ["Ru", 13.49, -7.77, 1.06], ["Ru", 4.05, -8.57, -5.34], ["Ru", 6.75, -14.79, 9.58], ["Ru", 13.49, -6.23, 3.17], ["Ru", 12.13, -5.48, 5.24], ["Ru", 2.72, -6.29, -1.07], ["Ru", 10.82, -3.08, 5.25], ["Ru", 4.08, -10.07, 13.85], ["Ru", 10.75, -1.5, 7.45], ["Ru", 14.83, -10.09, 1.07], ["Ru", 5.34, -10.91, -5.38]]}, "run_times": ["relaxations with the learned potential PET-MAD, and not DFT, 4 runs (192 atoms): 32 to 36 s each on 4 vCPUs (AMD EPYC).", "PBEsol relaxation, in VASP, 4 runs (192 atoms): 1,174 to 2,124 s each on 32 vCPUs (AMD EPYC, Intel Xeon).", "r²SCAN single point with optical matrix elements, in VASP, 6 runs (192 atoms): 1,785 to 5,177 s each on 32 vCPUs (AMD EPYC, Intel Xeon).", "PBEsol single point with optical matrix elements, in VASP, 6 runs (192 atoms): 1,512 to 4,638 s each on 32 vCPUs (AMD EPYC, Intel Xeon).", "LDA single point with optical matrix elements, in VASP, 6 runs (192 atoms): 1,938 to 3,692 s each on 32 vCPUs (AMD EPYC)."]}